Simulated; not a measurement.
{"formula": "Cs2Bi2PuS6", "space_group": "C2/m", "property": "band gap", "method": {"name": "HSE06, without phonons or spin–orbit coupling", "program": "dft", "known_error": "We have no test on such magnets, and in our tests on four magnetic dioxides of actinides HSE06 missed the measured gap by 0.3 eV on average."}, "notes": ["Whether the gap is direct is judged in the zone of the magnetic cell, which is twice as large as the crystal's primitive cell and folds its bands.", "Spin–orbit coupling, which is left out, splits a partly filled f shell, and may change this gap markedly.", "The remaining notes are on the crystal's structure and ground state.", "A partly filled 5f shell has several states in r²SCAN, and a calculation can end in one that is up to 0.1 eV per atom above the lowest, with another gap and another ranking of the magnetic orders.", "r²SCAN puts the filled 5f levels of plutonium too high and the empty ones too low, so the real gap may be much wider than r²SCAN's.", "r²SCAN+rVV10 can choose the wrong magnetic order, or give one to a crystal that really has none."], "caution": "The crystal's structure or ground state is in some doubt; see the notes after the results.", "structure": {"cell": {"a": 7.026, "b": 12.159, "c": 8.56, "beta": 106.59}, "sites": [["Cs", "4g", 0, 0.1704, 0], ["Bi", "4h", 0, 0.3326, 0.5], ["Pu", "2c", 0, 0, 0.5], ["S", "4i", 0.2545, 0, 0.3158], ["S", "8j", 0.2246, 0.1602, 0.685]], "relaxed_in": "r²SCAN+rVV10", "starting_structure": "a calculated one from the Alexandria database"}, "values": {"band_gap_eV": 1.55, "gap_type": "direct", "least_direct_gap_eV": 1.55, "band_gap_with_spin_orbit_eV": null}, "ground_state": {"method": "r²SCAN+rVV10", "program": "dft", "energy_above_hull_meV_per_atom": 2, "band_gap_eV": 0.79, "band_gap_with_spin_orbit_eV": 0.93, "magnetic_order": "antiferromagnetic"}, "notes_on_the_results": {"notes": ["HSE06 with spin–orbit coupling isn't set up here for magnets. The change that the coupling makes in r²SCAN+rVV10 would leave a gap of 1.69 eV, but what it does to this partly filled shell there needn't hold in HSE06.", "The remaining notes are on the crystal's structure and ground state.", "The ground state's moments on plutonium are the spins alone, without the orbital moments that spin–orbit coupling brings. The real moments on plutonium, and their order, may be quite different, or they may vanish.", "The spins lie 7.0 Å or more apart and hardly couple, so they would be paramagnetic at all but the lowest temperatures."]}, "run_times": {"this_property": ["HSE06 single point with band energies (22 atoms, 12 k-points, bands at 4 k-points, spin-polarised): 57 min on 32 vCPUs (Intel Xeon).", "PBEsol+U single point, 2 runs (22 atoms, 4 k-points, spin-polarised): 78 s to 1.8 min each on 4 vCPUs (Intel Xeon).", "PBEsol+U single point (22 atoms, 4 k-points, spin-polarised): 68 s on 16 vCPUs (Intel Xeon).", "PBEsol+U search for the lowest filling of the orbitals (22 atoms, 4 k-points, spin-polarised, light settings): 23 min on 4 vCPUs (Intel Xeon).", "HSE06 single point with band energies, with its SCF unconverged, 2 runs (22 atoms, 12 k-points, bands at 4 k-points, spin-polarised): 3.1 to 4.3 min each on 32 vCPUs (Intel Xeon).", "Together these used 37 vCPU-hours."]}}